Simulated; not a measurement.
{"formula": "Sc5Ge2Bi2", "space_group": "Cmce", "property": "orbital make-up of the electronic states", "method": {"name": "r²SCAN, with Löwdin's projections of the states", "program": "our DFT code", "known_error": "In our tests on 61 crystals, our DFT code and VASP agreed within 0.05 eV on a centre and 1 point on a share nine times in ten, but another choice of orbitals often changes a share by 10 to 60% of itself, and typically moves a centre by 0.1 eV, or by 0.3 for an early metal's d and 0.7 for a metal's p."}, "notes": ["Our DFT code projects the states on free atoms' orbitals, made orthogonal by Löwdin's method, and our own script averages over energy, so counts and shares are approximate.", "A shell's centre is the mean energy of the middle 80% of its filled states, over all its element's atoms, and its marks are the means around their 10% and 90% points. Its count includes its share of the bonds, so a formally empty shell has one too.", "Energies are from the Fermi level, and states are counted down to −17 eV. A shell may have gaps between its marks, so its centre is a mean and needn't be a level. Weight in a distant band can pull a mark far out, and the centre too.", "Densities of states are of both spins, and are converged to about 5%, except beside narrow peaks and in dips. Those at the Fermi level are averaged over about 0.1 eV, so beside a steep edge they take in its tail.", "The rest of the states lies in shells that aren't named, such as most elements' outer s, or in no orbital, as between the atoms. Most metals' empty p shells aren't projected on, so their neighbours' counts and shares take in part of that weight.", "The d shell of Sc is wide enough to take in part of the neighbours' states, so its weight in the filled states and at the Fermi level can be too high.", "These states are calculated without spin–orbit coupling, which would split Bi 6p."], "values": {"filled_shells": {"Sc 3d": {"electrons_per_atom": 1.8, "centre_eV": -2.1, "lower_mark_eV": -6.0, "upper_mark_eV": -0.4}, "Ge 4s": {"electrons_per_atom": 1.4, "centre_eV": -8.93, "lower_mark_eV": -9.8, "upper_mark_eV": -6.8}, "Ge 4p": {"electrons_per_atom": 3.4, "centre_eV": -2.76, "lower_mark_eV": -4.6, "upper_mark_eV": -1.3}, "Bi 6s": {"electrons_per_atom": 1.7, "centre_eV": -11.43, "lower_mark_eV": -12.0, "upper_mark_eV": -9.7}, "Bi 6p": {"electrons_per_atom": 4.0, "centre_eV": -2.92, "lower_mark_eV": -4.5, "upper_mark_eV": -1.3}}, "states_at_the_fermi_level_per_eV_per_atom": 0.67, "mean_states_per_eV_per_atom_in_ranges_from_the_fermi_level": {"−1.5 to 0 eV": 0.4, "−0.3 to 0 eV": 0.4, "0 to 0.3 eV": 0.93, "0 to 1.5 eV": 0.9}, "shares_at_the_fermi_level_percent": {"Sc 3d": 90, "Bi 6p": 2, "Ge 4p": 2, "the rest": 7}, "states_at_the_fermi_level_per_eV_per_atom_of_its_element": {"Sc 3d": 1.09, "Ge 4s": 0.004, "Ge 4p": 0.047, "Bi 6s": 0.004, "Bi 6p": 0.055}}, "structure": {"cell": {"a": 14.457, "b": 7.528, "c": 7.542}, "sites": [["Sc", "4a", 0, 0, 0], ["Sc", "16g", 0.1206, 0.1585, 0.3404], ["Ge", "8f", 0, 0.1436, 0.6416], ["Bi", "8d", 0.2061, 0, 0]], "relaxed_in": "r²SCAN", "starting_structure": "a calculated one from the Alexandria database"}, "ground_state": {"method": "r²SCAN", "program": "our DFT code", "energy_above_hull_meV_per_atom": 0, "magnetic_order": "none"}, "notes_on_the_results": {"notes": ["Within 1.5 eV of the Fermi level the density of states, per eV and atom and averaged over about 0.1 eV, is highest (1.18) at the upper end of that range. Within 1.5 eV of the Fermi level it is lowest (0.096) at −0.35 eV."]}, "run_times": {"this_property": ["Our DFT code, r²SCAN single point with density of states (18 atoms, 180 k-points, 900-point k-mesh for the density of states): 2.1 min on 16 vCPUs (Intel Xeon)."]}}